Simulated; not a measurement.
{"formula": "Na3Ho3SnS8", "space_group": "R-3m", "property": "refractive index and optical absorption", "method": {"name": "r²SCAN by independent particles, moved to HSE06's gap, without excitons, local fields, phonons or spin–orbit coupling", "program": "our DFT code", "known_error": "We have no test with 4f electrons held in the core, and in our tests on 54 other crystals with direct gaps over 1.2 eV, it missed the refractive index measured below the gap by 3% on average."}, "notes": ["The 4f electrons of Ho are held in the core, so every transition from or to them is missing, and the real crystal can absorb light below these onsets.", "The onsets share the error of HSE06's gap. In our tests on six semiconductors with 4f electrons in the core, HSE06's gap was narrower than the measured one, mostly an edge of absorption, by 0.35 eV on average and by up to 0.6.", "The remaining notes are on the crystal's structure and ground state.", "Ho is calculated as trivalent, with its 4f electrons held in the core, so their moment and levels are left out. Its PAW file is pslibrary's, regenerated with an added f projector that was set by agreement with VASP.", "The gap in r²SCAN is typically 20 to 30% too narrow, by our tests.", "The ground state's values with spin–orbit coupling are our DFT code's without it, plus the changes that VASP finds in r²SCAN, since our DFT code can't add it with our PAW files that hold 4f electrons in the core."], "caution": "Some of these results are doubtful; see the notes after them.", "structure": {"cell": {"a": 7.809, "c": 20.034}, "sites": [["Na", "9d", 0.5, 0, 0.5], ["Ho", "9e", 0.5, 0, 0], ["Sn", "3a", 0, 0, 0], ["S", "6c", 0, 0, 0.2584], ["S", "18h", 0.1585, 0.8415, 0.0734]], "relaxed_in": "r²SCAN", "starting_structure": "a calculated one from the Alexandria database"}, "values": {"refractive_index_at_long_wavelengths": 2.27, "electronic_permittivity": 5.17, "refractive_index_at_589_nm": 2.4, "refractive_index_at_589_nm_by_polarisation": {"across c": 2.46, "along c": 2.27}, "birefringence_at_long_wavelengths": 0.166, "birefringence_at_589_nm": 0.193, "abbe_number": null, "onset_of_direct_absorption_at_1_per_μm_eV": 1.88, "onset_above_band_gap_eV": 0.18, "onset_of_direct_absorption_at_10_per_μm_eV": 3.44, "direct_absorption_at_589_nm_per_μm": 1.5, "efficiency_of_an_ideal_solar_cell_0.5_μm_thick_by_direct_absorption_percent": 21.5}, "ground_state": {"method": "r²SCAN", "program": "our DFT code", "energy_above_hull_meV_per_atom": 20, "magnetic_order_without_4f_moments": "none"}, "notes_on_the_results": {"notes": ["Every transition is moved up by 0.55 eV, which makes the least direct gap 1.70 eV, as in HSE06. That is also its band gap.", "The transition across r²SCAN's least direct gap, at Γ, is weak: its Kane energy 2|p|²/m is 0.49 eV, as a mean over polarisations (0.73 across c and 0.00 along c). That is summed over the 2 transitions within about 0.03 eV of the lowest. The first transition at that point whose mean Kane energy is 1 eV or more lies 1.37 eV higher.", "Some polarisation reaches 1 per μm at 1.77 eV, and at 2.02 eV all of them do, a spread of 0.25 eV. By axis, it is first reached at 1.77 eV across c and 2.02 eV along c.", "Up to 9 eV, the mean ε₂, smoothed by 0.1 eV, has a peak of 9.4 at 7.6 eV.", "Light of 589 nm lies above the direct gap, so the index there is the real part of a complex one, which we haven't tested and which can change fast with the wavelength. The mean index rises by 0.0658 from 656 to 486 nm, for an Abbe number of 21.2, which doesn't count, since the crystal absorbs at or near those wavelengths.", "Sunlight (AM1.5G) offers 22.3 mA/cm² above the band gap of 1.70 eV, of which a film 500 nm thick on a mirror, with no reflection at its front, absorbs 16.7. With only the radiative loss of a perfect absorber with that gap, a film's efficiency would be 21.5%.", "Spin–orbit coupling, which is left out, narrows the least direct gap by an estimated 0.06 eV, and may move the onsets by as much."]}, "run_times": {"this_property": ["Our DFT code, HSE06 single point with band energies (15 atoms, 50 k-points, bands at 2 k-points): 76 s on 16 vCPUs (AMD EPYC).", "Our DFT code, r²SCAN single point with independent-particle optics (15 atoms, 4×4×4 k-mesh, 142 bands, k·p interpolation between the k-points): 46 s on 4 vCPUs (AMD EPYC).", "Our DFT code, r²SCAN single point with independent-particle optics (15 atoms, 4×4×4 k-mesh, 1 k-point for the optics, 38 empty bands): 14 s on 4 vCPUs (AMD EPYC).", "Together these used 24 vCPU-minutes."]}}